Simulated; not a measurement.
{"formula": "Rb3Sc2NpTe6", "space_group": "C2/m", "property": "altermagnetism and spin splitting", "method": {"name": "r²SCAN+rVV10", "program": "dft", "known_error": "Its classing of a given order agreed with a second analysis for all 137 antiferromagnets in our tests, so it is as sure as the calculated order and structure."}, "notes": ["These values belong to the calculated collinear order, which may well not be the real one, and another order would have others.", "The values leave out spin–orbit coupling.", "The remaining notes are on the crystal's structure and ground state.", "A partly filled 5f shell has several states in r²SCAN, and a calculation can end in one that is up to 0.1 eV per atom above the lowest, with another gap and another ranking of the magnetic orders.", "The moments on neptunium are the spins alone, without the orbital moment, which opposes the spin and is usually as large or larger. The real moments on neptunium, and their order, may be quite different, or they may vanish.", "With moments on an open 5f shell, the gap in r²SCAN+rVV10 was typically one to two thirds of HSE06's in our tests, both without spin–orbit coupling, which may narrow them.", "With spin–orbit coupling a gap in r²SCAN+rVV10 is usually too narrow, so it needn't be nearer the real one than the gap without.", "r²SCAN+rVV10 can choose the wrong magnetic order, or give one to a crystal that really has none."], "caution": "The crystal's structure or ground state is in some doubt; see the notes after the results.", "structure": {"cell": {"a": 7.629, "b": 13.232, "c": 8.789, "beta": 106.93}, "sites": [["Rb", "2a", 0, 0, 0], ["Rb", "4g", 0, 0.3392, 0], ["Sc", "4h", 0, 0.1675, 0.5], ["Np", "2d", 0, 0.5, 0.5], ["Te", "4i", 0.2139, 0, 0.6944], ["Te", "8j", 0.241, 0.3245, 0.6969]], "relaxed_in": "r²SCAN+rVV10", "starting_structure": "a calculated one from the Alexandria database"}, "values": {"is_altermagnet": false, "largest_spin_moment_within_a_sphere_μB": 3.83}, "ground_state": {"method": "r²SCAN+rVV10", "program": "dft", "energy_above_hull_meV_per_atom": 11, "magnetic_order": "antiferromagnetic"}, "notes_on_the_results": {"notes": ["In the calculated order, spins are opposed in 2/3 of the Np–Np pairs at 7.63 Å and in none at 8.79 Å. The real crystal's pattern can be another.", "It isn't an altermagnet, since a translation takes one spin's atoms to the other's, which makes the two spins' bands the same at every k-point. None of the orders that were searched is one.", "The remaining notes are on the crystal's structure and ground state.", "In its magnetic order, a distortion strains the crystal by up to 0.2%, which is averaged out in the structure that is given.", "The ground state's band edges weren't searched for again with spin–orbit coupling, so its gap with that may be too wide."]}}